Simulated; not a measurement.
{"formula": "Si5O(PO4)6", "space_group": "R-3", "property": "point defect", "of": {"defect": "B on Si's site", "site": ["Si", "6c", 0, 0, 0.4342]}, "method": {"name": "r²SCAN supercell at one k-point, searched from several starting structures in PBEsol, corrected for its size, and set against HSE06's band edges", "program": "VASP 6.6.1, with our DFT code for the band edges and the permittivity, and pydefect 0.10.1 for the correction", "known_error": "Twenty-four acceptors' levels were 0.26 eV from measured ones on average, and mostly too deep, and localised holes were up to 0.8 eV too deep; formation energies were 0.5 eV off for Schottky and Frenkel pairs, nearly all in halides, and a like calculation of neutral oxygen vacancies was 0.8 eV off."}, "notes": ["The remaining notes are on the crystal's structure and ground state.", "The gap in r²SCAN is typically 20 to 30% too narrow, by our tests."], "caution": "Some of these results are doubtful; see the notes after them.", "values": {"host_band_gap_eV": 7.84, "stable_charges": [0, -1], "further_charges_may_be_stable": true, "transition_levels": [{"charges": "0/-1", "above_valence_band_eV": 2.04, "below_conduction_band_eV": 5.81, "kind": "hole localised at the defect"}], "formation_energy_with_fermi_level_at_valence_band_top_eV": {"0": 1.68, "-1": 3.72}, "formation_energy_with_fermi_level_in_mid_gap_eV": -0.2, "growth_for_these_energies": {"favours_the_defect": "most", "chemical_potentials_from_elements_at_0_K_eV": {"B": -5.32, "Si": -7.04}, "in_equilibrium_with": ["O₂ gas at 1000 K and 1 bar", "solid SiP₂O₇ from the Materials Project", "solid BPO₄ from the Materials Project"]}, "unpaired_electrons": {"0": 1, "-1": 0}, "capture_of_a_carrier": {"charge_before": 0, "captures": "electron", "zero_phonon_line_eV": 5.81, "relaxation_energy_eV": 2.5, "mean_phonon_energy_meV": 75, "huang_rhys_factor": 33.3, "classical_barrier_to_nonradiative_capture_eV": 1.09, "emission_peak_if_radiative_eV": 3.31, "emission_width_at_300_K_eV": 1.08}}, "structure": {"cell": {"a": 7.868, "c": 24.196}, "sites": [["Si", "3a", 0, 0, 0], ["Si", "6c", 0, 0, 0.1799], ["Si", "6c", 0, 0, 0.4342], ["P", "18f", 0.0191, 0.2856, 0.9075], ["O", "3b", 0, 0, 0.5], ["O", "18f", 0.0206, 0.8188, 0.4101], ["O", "18f", 0.0647, 0.2092, 0.9593], ["O", "18f", 0.0804, 0.8742, 0.7783], ["O", "18f", 0.0828, 0.87, 0.1374]], "relaxed_in": "r²SCAN", "starting_structure": "a calculated one from the Materials Project"}, "ground_state": {"method": "r²SCAN", "program": "our DFT code", "energy_above_hull_meV_per_atom": 0, "magnetic_order": "none"}, "notes_on_the_results": {"notes": ["Charges from +1 to −1 were calculated, in a supercell of 108 atoms whose images lie 9.3 Å apart. There, at one mean-value k-point, away from Γ, VASP relaxed ten defect structures with PBEsol, and then, with r²SCAN, the best at each charge that the defect held. A relaxation stops, often at its first step in the second functional, once it is predicted to gain under 4 meV more in the first or 8 meV in the second, and that gain is counted. One that runs out of steps may have up to 50 meV left. The size correction (after Kumagai and Oba) uses a static permittivity of 5.0 to 5.4 by axis. Of three sites it is on the one that is lowest at a charge of −1, by 3.06 and 3.85 eV in PBEsol. Its other charges were started only there, and on another site its levels may differ.", "Aligned by the mean electrostatic potential, HSE06's valence-band top lies 0.90 eV below r²SCAN's, and its conduction-band bottom 0.26 eV above r²SCAN's, whose gap is 6.69 eV with the supercell's settings. Unless it is said below, a deep level stays put while those edges move, so its depth changes by that edge's shift.", "At the level (0/−1) the hole is localised on a single O (one with 1 B and 1 P neighbours). Its energy is taken from the orbital that it empties, in the distorted cell with that orbital filled, since r²SCAN would spread it out, and moves with the valence-band top from r²SCAN to HSE06. It isn't known whether the defect can turn positive, since no starting structure put a second hole into the first one's distortion.", "At a charge of −1, it has 4 O at 1.42 to 1.48 Å, where Si had 4 O at 1.59 to 1.62 Å. At a charge of 0 the defect has the localised hole. 82% of its orbital is on one O, with 16% in all on two more O nearby. The first O's bond to B, of 1.48 Å, lengthens by 0.92 Å, and its bond to P, of 1.53 Å, lengthens by 0.04 Å. The angle between those two bonds closes from 141° to 132°. A bond breaks between one B and one O, which part from 1.48 to 2.40 Å.", "At a charge of 0 the defect can capture an electron from the conduction-band bottom, which frees 5.81 eV. The atoms then move, by 3.5 amu^½ Å in mass-weighted distance, and give 2.50 eV to phonons, so the emission peaks at 3.31 eV. Of that relaxation, 0.38 eV is the correction for the cell's size, mostly for the ions' polarisation beyond it. The motion and its forces are only those within the cell. By the forces that set off that motion, the phonons' mean energy is 75 meV, and so the Huang–Rhys factor is 33. That makes the band 1.02 eV wide at half its height in the cold, and 1.08 eV at 300 K. The two states' parabolas cross 1.1 eV up, which is the classical barrier to capture without light. Any error in HSE06's gap passes into these energies. Stiff modes rule the phonons' mean energy, so the Huang–Rhys factor is a lower bound. The electron is taken from its band's edge, though by this method it first traps itself in this crystal, by 1.28 eV, which would lower the zero-phonon line by as much. In our tests in GaN, this method's emission peaks were 0.15 to 0.9 eV too low.", "By this method a hole also traps itself in the perfect crystal, by 0.84 eV, so no more than the rest of its depth binds it to the defect.", "O₂ is taken as no richer than at 1000 K and 1 bar, and all else is at 0 K. With the Fermi level less than 4.12 eV below the conduction-band bottom its energy is below zero, so it would form until it had pushed the Fermi level back.", "Only the nearest neighbours are listed, so longer bonds may be left out. HSE06 often makes so wide a gap too narrow, by a few tenths of an eV or, in the widest, by over 2 eV, so levels may lie further from one edge or both than is given, and one just inside the true gap may be missed. The edges' error also passes into the formation energies of charged states, and of those with a shallow or localised carrier."]}, "run_times": {"this_property": ["Our DFT code, r²SCAN single point (36 atoms, 25 k-points): 10 s on 4 vCPUs (AMD EPYC).", "Our DFT code, HSE06 single point with band energies (36 atoms, 16 k-points, bands at 1 k-point): 66 s on 16 vCPUs (AMD EPYC).", "Our DFT code, r²SCAN single point with band energies (36 atoms, 4×4×4 k-mesh, bands at 4 k-points): 8 s on 16 vCPUs (AMD EPYC).", "Our DFT code, r²SCAN DFPT Γ-point phonons, permittivity and Born charges with their ground state (36 atoms, 25 k-points, further k-points of its own for the field's response): 82 s on 16 vCPUs (AMD EPYC).", "pydefect, finite-size charge corrections, 13 runs: 2 to 3 s each on 4 vCPUs (AMD EPYC), summing to 33 s.", "Its runs, timed or not, include those on the perfect crystal, and any on an element, but not those behind its hull of competing phases."]}}